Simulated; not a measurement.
{"title": "Infrared bands before and after a step. Co-reactant's ligand exchange, on α-cristobalite SiO₂(101) with 4.9 single silanols per nm²: first HfCp(NMe₂)₃ binds at O–H and loses NMe₂ as HNMe₂; then H₂O replaces the grafted group's NMe₂ with OH, releasing HNMe₂ (twice); and in this step H₂O replaces the grafted group's Cp with OH, releasing CpH", "sort": "co-reactant's ligand exchange", "process": "Steps of this sort occur in a co-reactant's half-cycle of atomic layer deposition. These molecules and this surface are one of many combinations that were calculated for comparison, and need not be a working process.", "equation": "O–Hf(C₅H₅)(OH)₂* + H₂O → O–Hf(OH)₃* + CpH", "notation": "A star marks what is bound to the surface. The atoms before a grafted atom count the surface's hydrogens that its ligands have taken, and it may be bonded to more. Cp is cyclopentadienyl and NMe₂ is dimethylamido.", "surface": "α-cristobalite SiO₂(101) with 4.9 single silanols per nm², carrying the product of O–H* + HfCp(NMe₂)₃ → O–Hf(C₅H₅)(NMe₂)₂* + HNMe₂, and then of O–Hf(C₅H₅)(NMe₂)₂* + H₂O → O–Hf(C₅H₅)(NMe₂)(OH)* + HNMe₂, and then of O–Hf(C₅H₅)(NMe₂)(OH)* + H₂O → O–Hf(C₅H₅)(OH)₂* + HNMe₂. Its Hf atom is bonded to one O of the face's own", "molecules": ["HfCp(NMe₂)₃, (cyclopentadienyl)tris(dimethylamido)hafnium", "H₂O, water", "CpH, cyclopentadiene"], "series": [{"series": "on α-cristobalite SiO₂(101) with 4.9 single silanols per nm²: first M(C₅H₅)(NMe₂)₃ binds at O–H and loses NMe₂ as HNMe₂; then H₂O replaces the grafted group's NMe₂ with OH, releasing HNMe₂ (twice); and in this step H₂O replaces the grafted group's Cp with OH, releasing CpH", "what_changes": "the central atom M", "here": "Hf"}], "method": {"structures": "The slab was cut from the bulk crystal, with two sheets of tetrahedra. Its lowest layers are held at the bulk's places, and their cut bonds are capped with H. Its top was annealed with the learned potential PET-MAD-S 1.6, and r²SCAN+rVV10 then chose among several forms. The cell has r²SCAN+rVV10's own lattice constants. A learned potential (or in a few steps a rule) proposed the step's product, and r²SCAN+rVV10 in our DFT code relaxed it and the surface before the step. Lower forms may exist. The periodic cell is 12.86 by 12.86 Å at 99°, with about 10 Å of vacuum along z. For this record each method relaxed all but the 40 held atoms again, in that same cell, by our quasi-Newton optimiser on VASP's forces, to 0.015 eV/Å unless a doubt says otherwise.", "dft": "Plane-wave PAW DFT in VASP 6.6.1, with a cutoff of 520 eV, the Γ point alone, Gaussian smearing of 0.01 eV, a dipole correction, and no spin unless a note says so. A value is r²SCAN+rVV10's unless it names another method.", "vibrations": "Each method's force constants are from central differences of its forces, at ±0.03 Å, or ±0.015 Å for an H on C, N, O, F or another H. Only the atoms whose positions are listed move: the added and the reacting groups, some other groups whose bond to H the step stretches, shortens or turns, and some of the atoms that hold them. The others are held in place, and atoms that a translation of the slab relates share their constants.", "bands": "A band gathers nearby modes with one assignment, and gives their summed intensity and their mean wavenumber, weighted by the intensities of r²SCAN+rVV10's modes. Another method's modes, and those with every moving H replaced by D, are matched by overlap, and left out where that is poor. Modes under 300 cm⁻¹ aren't given, nor the slab's own, nor most that are dark because like groups move out of phase. A band's coupling is the kinetic energy that the held neighbours would have as free masses, as a share of its own. It's stated from 4%, where the band is less sure, and the band is left out from 8%, or from 30% for a ligand's own motion. Some that are given still lie among the slab's own phonons, and would mix with them.", "assignments": "Our code makes the assignments, by each bond's share of the potential energy and the bends' kinetic energies. Shares are rough for bends, and for bonds in a ring or a bridge, so a name with a share under half is unsure too. “On” lists a group's bonded neighbours, and a dash says nothing of a bond's order. Symmetric and antisymmetric compare a bridge's bonds to like atoms, and otherwise the like bonds of the atom that is named first. A skeletal bend changes the directions of the named atom's bonds to heavy atoms. Its share is scaled down above 1100 cm⁻¹, where such motion is mostly recoil. A group is called hydrogen-bonded if its H points towards a C, N, O or F within 2.2 Å, and weakly so within 2.6 Å. Those limits are 2.3 and 2.9 Å for a heavier chalcogen or halogen, and 1.8 and 2.05 Å for a hydride. A force constant is the Cartesian one between the bond's two atoms, along the bond, and not a valence one.", "intensities": "An intensity is the usual double-harmonic one, per mole of cells, for only the named directions of the field. The normal one is from the slope of the whole cell's dipole, so it includes the slab's screening, and is that for a field in the vacuum. That slope is found from the forces in fields of ±0.1 V/Å in PBEsol, and otherwise from the displacements. The in-plane one sums both directions, from PBEsol's Born charges by perturbation theory, with no dipole correction. These are rough on so few k-points, and what their sum misses zero by is taken off the slab's own heavy atoms. ", "anharmonicity": "“With anharmonicity” is an estimate for stretches of H, which takes each bond as a Morse oscillator whose exponent is from DFT's forces at ±0.06 Å, with one exponent for all of a carbon's H. It's rough for hydrogen-bonded groups."}, "known_errors": ["Against 27 measured bands of groups on oxides and nitrides, mostly as powders or films, r²SCAN+rVV10's wavenumbers (with anharmonicity for stretches of H, and otherwise harmonic) are a median 1.5% off, or 27 cm⁻¹, with 11 too high. 25 are within 6%, and the worst is 9% off. Of 24 differences of 20 cm⁻¹ or more between like bands, 19 have the right sign, and their median error is 60%. 2 more measured bands couldn't be matched with a calculated one. 1 hadn't finished, and couldn't turn the verdict. That missed our marks, which were a median of 2.5%, nine in ten within 6%, four signs in five, and differences to 50%.", "Intensities weren't checked on surfaces. In 21 measured bands of 8 small gases, r²SCAN+rVV10's are a median 18% off, and lie between 0.7 and 1.6 times the measured ones, which are themselves unsure by 10 to 20%.", "The former's intensities of over 10 km/mol changed by a median of under 1% (at most 87%).", "The former's intensities of over 10 km/mol changed by a median 3% (at most 25%).", "Wavenumbers are unscaled, and are for this one structure at rest, with its periodic images moving in phase. Overtones, Fermi resonances, line widths, temperature, other conformers and sites, and coupling to groups that are held are all left out."], "before_the_step": {"moving_atoms": "HfSi₅C₅H₁₁O₇", "modes_given": "46 of 87", "bands": [{"assignment": "O–H stretch of OH on Si", "at": "O107", "modes": 1, "harmonic_per_cm": {"r²SCAN+rVV10": 3777, "rev-vdW-DF2": 3635, "PBEsol": 3619}, "with_anharmonicity_per_cm": 3587, "harmonic_with_D_per_cm": 2750, "bond_Å": {"r²SCAN+rVV10": 0.964, "rev-vdW-DF2": 0.976, "PBEsol": 0.978}, "force_constant_eV_per_Å2": 49.0}, {"assignment": "O–H stretch of weakly hydrogen-bonded OH on Hf", "at": "O124", "modes": 1, "harmonic_per_cm": {"r²SCAN+rVV10": 3707, "rev-vdW-DF2": 3581, "PBEsol": 3515}, "with_anharmonicity_per_cm": 3514, "harmonic_with_D_per_cm": 2698, "bond_Å": {"r²SCAN+rVV10": 0.968, "rev-vdW-DF2": 0.979, "PBEsol": 0.984}, "force_constant_eV_per_Å2": 47.1, "hydrogen_bond": "2.26 Å from H to O"}, {"assignment": "O–H stretch of hydrogen-bonded OH on Hf", "at": "O121", "modes": 1, "harmonic_per_cm": {"r²SCAN+rVV10": 3668, "rev-vdW-DF2": 3544, "PBEsol": 3412}, "with_anharmonicity_per_cm": 3458, "harmonic_with_D_per_cm": 2674, "bond_Å": {"r²SCAN+rVV10": 0.968, "rev-vdW-DF2": 0.979, "PBEsol": 0.987}, "force_constant_eV_per_Å2": 46.4, "hydrogen_bond": "2.01 Å from H to O"}, {"assignment": "O–H stretch of weakly hydrogen-bonded OH on Si", "at": "O100", "modes": 1, "harmonic_per_cm": {"r²SCAN+rVV10": 3657, "rev-vdW-DF2": 3487, "PBEsol": 3464}, "with_anharmonicity_per_cm": 3454, "harmonic_with_D_per_cm": 2664, "bond_Å": {"r²SCAN+rVV10": 0.97, "rev-vdW-DF2": 0.984, "PBEsol": 0.986}, "force_constant_eV_per_Å2": 46.2, "hydrogen_bond": "2.24 Å from H to O"}, {"assignment": "O–H stretch of hydrogen-bonded OH on Si", "at": "O104 O105", "modes": 2, "harmonic_per_cm": {"r²SCAN+rVV10": 3375, "rev-vdW-DF2": 3238, "PBEsol": 3080}, "range_per_cm": [3368, 3381], "with_anharmonicity_per_cm": 3114, "harmonic_with_D_per_cm": 2464, "bond_Å": {"r²SCAN+rVV10": 0.981, "rev-vdW-DF2": 0.994, "PBEsol": 1.004}, "force_constant_eV_per_Å2": 40.0, "hydrogen_bond": "1.78 Å from H to O"}, {"assignment": "C–H stretch of CH on two C and Hf", "at": "C111 C112 C113 C114 C115", "modes": 5, "harmonic_per_cm": {"r²SCAN+rVV10": 3213, "rev-vdW-DF2": 3133, "PBEsol": 3147}, "range_per_cm": [3196, 3227], "with_anharmonicity_per_cm": 3089, "harmonic_with_D_per_cm": 2382, "normal_intensity_km_per_mol": {"r²SCAN+rVV10": 0.4, "rev-vdW-DF2": 0.7, "PBEsol": 0.7}, "in_plane_intensity_km_per_mol": {"PBEsol": 4.1}, "bond_Å": {"r²SCAN+rVV10": 1.082, "rev-vdW-DF2": 1.09, "PBEsol": 1.092}, "force_constant_eV_per_Å2": 33.6}, {"assignment": "bend of CH on two C and Hf", "at": "C111 C112 C113 C114 C115", "share_percent": 58, "mixed_with": "C–C stretch of CH on two C and Hf (35%)", "modes": 2, "harmonic_per_cm": {"r²SCAN+rVV10": 1463, "rev-vdW-DF2": 1426, "PBEsol": 1424}, "normal_intensity_km_per_mol": {"r²SCAN+rVV10": 1.0, "rev-vdW-DF2": 1.0, "PBEsol": 0.8}, "in_plane_intensity_km_per_mol": {"PBEsol": 3.9}}, {"assignment": "C–C stretch of CH on two C and Hf", "at": "C112 C113 C114 C115", "share_percent": 72, "modes": 2, "harmonic_per_cm": {"r²SCAN+rVV10": 1387, "rev-vdW-DF2": 1356, "PBEsol": 1371}, "harmonic_with_D_per_cm": 1357, "normal_intensity_km_per_mol": {"r²SCAN+rVV10": 0.0, "rev-vdW-DF2": 0.0, "PBEsol": 0.0}, "in_plane_intensity_km_per_mol": {"PBEsol": 0.4}, "bond_Å": {"r²SCAN+rVV10": 1.417, "rev-vdW-DF2": 1.422, "PBEsol": 1.42}, "force_constant_eV_per_Å2": 28.8}, {"assignment": "C–C stretch of CH on two C and Hf", "at": "C112 C113 C114 C115", "share_percent": 64, "modes": 1, "harmonic_per_cm": {"r²SCAN+rVV10": 1144, "rev-vdW-DF2": 1121, "PBEsol": 1133}, "harmonic_with_D_per_cm": 1085, "normal_intensity_km_per_mol": {"r²SCAN+rVV10": 0.3, "rev-vdW-DF2": 0.3, "PBEsol": 0.6}, "in_plane_intensity_km_per_mol": {"PBEsol": 0.0}, "bond_Å": {"r²SCAN+rVV10": 1.417, "rev-vdW-DF2": 1.422, "PBEsol": 1.42}, "force_constant_eV_per_Å2": 28.8}, {"assignment": "bend of CH on two C and Hf", "at": "C111 C112 C113 C114 C115", "share_percent": 76, "mixed_with": "C–C stretch of CH on two C and Hf (19%)", "modes": 2, "harmonic_per_cm": {"r²SCAN+rVV10": 1083, "rev-vdW-DF2": 1053, "PBEsol": 1047}}, {"assignment": "bend of OH on Si", "at": "O105", "share_percent": 55, "mixed_with": "Si–O stretch of O on Hf and Si (19%)", "modes": 1, "harmonic_per_cm": {"r²SCAN+rVV10": 1077, "rev-vdW-DF2": 1072, "PBEsol": 1121}}, {"assignment": "Si–O stretch of O on Hf and Si", "at": "O98", "share_percent": 56, "modes": 1, "harmonic_per_cm": {"r²SCAN+rVV10": 1058, "rev-vdW-DF2": 1029, "PBEsol": 1041}, "harmonic_with_D_per_cm": 1061, "bond_Å": {"r²SCAN+rVV10": 1.599, "rev-vdW-DF2": 1.611, "PBEsol": 1.61}, "force_constant_eV_per_Å2": 28.2}, {"assignment": "bend of CH on two C and Hf", "at": "C111 C112 C113 C114 C115", "share_percent": 58, "mixed_with": "C–C stretch of CH on two C and Hf (34%)", "modes": 2, "harmonic_per_cm": {"r²SCAN+rVV10": 1032, "rev-vdW-DF2": 1005, "PBEsol": 1005}, "harmonic_with_D_per_cm": 785}, {"assignment": "bend of OH on Si", "at": "O100 O104", "share_percent": 59, "mixed_with": "Si–O stretch of OH on Si (24%); motion of the slab's own bonds (15%)", "modes": 2, "harmonic_per_cm": {"r²SCAN+rVV10": 1002, "rev-vdW-DF2": 991, "PBEsol": 1001}, "range_per_cm": [998, 1013]}, {"assignment": "Si–O stretch of OH on Si", "at": "O100 O104 O105 O107", "share_percent": 62, "mixed_with": "motion of the slab's own bonds (18%); bend of OH on Si (18%)", "modes": 5, "harmonic_per_cm": {"r²SCAN+rVV10": 933, "rev-vdW-DF2": 906, "PBEsol": 923}, "range_per_cm": [894, 961], "by_field_per_cm": {"normal": 942, "in_plane": 928}, "harmonic_with_D_per_cm": 914, "bond_Å": {"r²SCAN+rVV10": 1.624, "rev-vdW-DF2": 1.639, "PBEsol": 1.634}, "force_constant_eV_per_Å2": 26.9}, {"assignment": "bend of CH on two C and Hf", "at": "C111 C112 C113 C114 C115", "modes": 2, "harmonic_per_cm": {"r²SCAN+rVV10": 915, "rev-vdW-DF2": 886, "PBEsol": 883}, "range_per_cm": [907, 921], "harmonic_with_D_per_cm": 743}, {"assignment": "torsion of OH on Si", "at": "O104", "share_percent": 63, "mixed_with": "bend of OH on Hf (19%)", "modes": 1, "harmonic_per_cm": {"r²SCAN+rVV10": 870, "rev-vdW-DF2": 855, "PBEsol": 922}, "normal_intensity_km_per_mol": {"r²SCAN+rVV10": 0.6, "rev-vdW-DF2": 0.4, "PBEsol": 22}}, {"assignment": "skeletal bend at CH on two C and Hf", "at": "C111 C112 C113 C114", "share_percent": 51, "mixed_with": "bend of CH on two C and Hf (25%); skeletal bend at Hf on five C and three O (19%)", "modes": 2, "harmonic_per_cm": {"r²SCAN+rVV10": 859, "rev-vdW-DF2": 833, "PBEsol": 829}, "range_per_cm": [858, 862], "normal_intensity_km_per_mol": {"r²SCAN+rVV10": 0.4, "rev-vdW-DF2": 0.3, "PBEsol": 0.1}, "in_plane_intensity_km_per_mol": {"PBEsol": 0.9}}, {"assignment": "bend of CH on two C and Hf", "at": "C111 C112 C113 C114 C115", "modes": 3, "harmonic_per_cm": {"r²SCAN+rVV10": 819, "rev-vdW-DF2": 793, "PBEsol": 790}, "range_per_cm": [809, 825], "harmonic_with_D_per_cm": 635}, {"assignment": "torsion of OH on Si", "at": "O105", "share_percent": 54, "mixed_with": "bend of OH on Hf (24%)", "coupling_percent": 6, "modes": 1, "harmonic_per_cm": {"r²SCAN+rVV10": 750, "rev-vdW-DF2": 746, "PBEsol": 802}, "harmonic_with_D_per_cm": 528}, {"assignment": "Hf–O stretch of OH on Hf", "at": "O121", "share_percent": 47, "mixed_with": "motion of the slab's own bonds (26%)", "coupling_percent": 17, "modes": 1, "harmonic_per_cm": {"r²SCAN+rVV10": 676, "rev-vdW-DF2": 659}, "bond_Å": {"r²SCAN+rVV10": 1.94, "rev-vdW-DF2": 1.949, "PBEsol": 1.943}, "force_constant_eV_per_Å2": 21.3}, {"assignment": "skeletal bend at CH on two C and Hf", "at": "C111 C112 C113 C114", "share_percent": 78, "modes": 2, "harmonic_per_cm": {"r²SCAN+rVV10": 632, "rev-vdW-DF2": 608, "PBEsol": 614}, "harmonic_with_D_per_cm": 551, "normal_intensity_km_per_mol": {"r²SCAN+rVV10": 0.4, "rev-vdW-DF2": 0.5, "PBEsol": 0.5}}, {"assignment": "Hf–O stretch of OH on Hf", "at": "O124", "share_percent": 47, "mixed_with": "bend of OH on Hf (20%)", "coupling_percent": 7, "modes": 1, "harmonic_per_cm": {"r²SCAN+rVV10": 603, "rev-vdW-DF2": 590}, "normal_intensity_km_per_mol": {"r²SCAN+rVV10": 0.9, "rev-vdW-DF2": 1.0}, "bond_Å": {"r²SCAN+rVV10": 1.978, "rev-vdW-DF2": 1.992, "PBEsol": 1.984}, "force_constant_eV_per_Å2": 18.0}, {"assignment": "antisymmetric Hf–O stretch of OH on Hf", "at": "O124", "share_percent": 52, "mixed_with": "bend of OH on Hf (27%)", "modes": 1, "harmonic_per_cm": {"r²SCAN+rVV10": 581, "rev-vdW-DF2": 565, "PBEsol": 581}, "normal_intensity_km_per_mol": {"r²SCAN+rVV10": 0.1, "rev-vdW-DF2": 0.9, "PBEsol": 1.1}, "bond_Å": {"r²SCAN+rVV10": 1.972, "rev-vdW-DF2": 1.984, "PBEsol": 1.977}, "force_constant_eV_per_Å2": 18.6}, {"assignment": "torsion of OH on Hf", "at": "O121", "coupling_percent": 7, "modes": 1, "harmonic_per_cm": {"r²SCAN+rVV10": 522, "rev-vdW-DF2": 505, "PBEsol": 595}, "harmonic_with_D_per_cm": 394}, {"assignment": "torsion of OH on Hf", "at": "O124", "share_percent": 77, "coupling_percent": 8, "modes": 1, "harmonic_per_cm": {"r²SCAN+rVV10": 471, "rev-vdW-DF2": 456, "PBEsol": 512}, "harmonic_with_D_per_cm": 351}, {"assignment": "symmetric Hf–C stretch of CH on two C and Hf", "at": "C111 C112 C113 C114 C115", "share_percent": 54, "mixed_with": "skeletal bend at Hf on five C and three O (32%)", "coupling_percent": 19, "modes": 1, "harmonic_per_cm": {"r²SCAN+rVV10": 301, "rev-vdW-DF2": 293, "PBEsol": 296}, "harmonic_with_D_per_cm": 287, "bond_Å": {"r²SCAN+rVV10": 2.505, "rev-vdW-DF2": 2.512, "PBEsol": 2.499}, "force_constant_eV_per_Å2": 3.2}], "strongest_left_out_for_their_coupling": ["torsion of OH on Si", "skeletal bend at Hf on five C and three O", "Hf–O stretch of O on Hf and Si"], "agreement": "rev-vdW-DF2's wavenumbers lie a mean 2.7% below r²SCAN+rVV10's, and it agrees on the order of 73 of 73 pairs of bands 20 to 200 cm⁻¹ apart. PBEsol's wavenumbers lie a mean 0.9% below r²SCAN+rVV10's, and it agrees on the order of 56 of 60 pairs of bands 20 to 200 cm⁻¹ apart."}, "after_the_step": {"moving_atoms": "HfSi₅H₇O₈", "modes_given": "23 of 63", "bands": [{"assignment": "O–H stretch of OH on Hf", "at": "O121", "modes": 1, "harmonic_per_cm": {"r²SCAN+rVV10": 3940, "rev-vdW-DF2": 3815, "PBEsol": 3833}, "with_anharmonicity_per_cm": 3754, "harmonic_with_D_per_cm": 2873, "bond_Å": {"r²SCAN+rVV10": 0.953, "rev-vdW-DF2": 0.963, "PBEsol": 0.964}, "force_constant_eV_per_Å2": 53.7}, {"assignment": "O–H stretch of OH on Hf", "at": "O124", "modes": 1, "harmonic_per_cm": {"r²SCAN+rVV10": 3868, "rev-vdW-DF2": 3743, "PBEsol": 3766}, "with_anharmonicity_per_cm": 3683, "harmonic_with_D_per_cm": 2817, "bond_Å": {"r²SCAN+rVV10": 0.958, "rev-vdW-DF2": 0.968, "PBEsol": 0.968}, "force_constant_eV_per_Å2": 51.5}, {"assignment": "O–H stretch of OH on Hf", "at": "O127", "modes": 1, "harmonic_per_cm": {"r²SCAN+rVV10": 3814, "rev-vdW-DF2": 3695, "PBEsol": 3718}, "with_anharmonicity_per_cm": 3629, "harmonic_with_D_per_cm": 2776, "bond_Å": {"r²SCAN+rVV10": 0.962, "rev-vdW-DF2": 0.972, "PBEsol": 0.972}, "force_constant_eV_per_Å2": 49.8}, {"assignment": "O–H stretch of weakly hydrogen-bonded OH on Si", "at": "O104", "modes": 1, "harmonic_per_cm": {"r²SCAN+rVV10": 3756, "rev-vdW-DF2": 3614, "PBEsol": 3593}, "with_anharmonicity_per_cm": 3562, "harmonic_with_D_per_cm": 2736, "normal_intensity_km_per_mol": {"r²SCAN+rVV10": 1.1, "rev-vdW-DF2": 0.7, "PBEsol": 0.3}, "bond_Å": {"r²SCAN+rVV10": 0.965, "rev-vdW-DF2": 0.976, "PBEsol": 0.978}, "force_constant_eV_per_Å2": 48.8, "hydrogen_bond": "2.44 Å from H to O"}, {"assignment": "O–H stretch of weakly hydrogen-bonded OH on Si", "at": "O107", "modes": 1, "harmonic_per_cm": {"r²SCAN+rVV10": 3711, "rev-vdW-DF2": 3564, "PBEsol": 3517}, "with_anharmonicity_per_cm": 3514, "harmonic_with_D_per_cm": 2703, "bond_Å": {"r²SCAN+rVV10": 0.968, "rev-vdW-DF2": 0.979, "PBEsol": 0.983}, "force_constant_eV_per_Å2": 47.5, "hydrogen_bond": "2.39 Å from H to O"}, {"assignment": "O–H stretch of hydrogen-bonded OH on Hf and Si", "at": "O105", "modes": 1, "harmonic_per_cm": {"r²SCAN+rVV10": 3444, "rev-vdW-DF2": 3295, "PBEsol": 3110}, "with_anharmonicity_per_cm": 3222, "harmonic_with_D_per_cm": 2508, "bond_Å": {"r²SCAN+rVV10": 0.982, "rev-vdW-DF2": 0.994, "PBEsol": 1.007}, "force_constant_eV_per_Å2": 40.4, "hydrogen_bond": "1.82 Å from H to O"}, {"assignment": "O–H stretch of hydrogen-bonded OH on Si", "at": "O100", "modes": 1, "harmonic_per_cm": {"r²SCAN+rVV10": 3142, "rev-vdW-DF2": 3020, "PBEsol": 2845}, "with_anharmonicity_per_cm": 2842, "harmonic_with_D_per_cm": 2295, "bond_Å": {"r²SCAN+rVV10": 0.994, "rev-vdW-DF2": 1.007, "PBEsol": 1.019}, "force_constant_eV_per_Å2": 34.9, "hydrogen_bond": "1.66 Å from H to O"}, {"assignment": "bend of OH on Si", "at": "O100", "modes": 1, "harmonic_per_cm": {"r²SCAN+rVV10": 1119, "rev-vdW-DF2": 1103, "PBEsol": 1133}, "harmonic_with_D_per_cm": 826}, {"assignment": "bend of OH on Hf and Si", "at": "O105", "share_percent": 79, "modes": 1, "harmonic_per_cm": {"r²SCAN+rVV10": 1113, "rev-vdW-DF2": 1086, "PBEsol": 1107}, "harmonic_with_D_per_cm": 823}, {"assignment": "Si–O stretch of O on Hf and Si", "at": "O98", "share_percent": 52, "mixed_with": "Hf–O stretch of O on Hf and Si (19%); motion of the slab's own bonds (17%)", "modes": 1, "harmonic_per_cm": {"r²SCAN+rVV10": 1060, "rev-vdW-DF2": 1029, "PBEsol": 1038}, "harmonic_with_D_per_cm": 1067, "bond_Å": {"r²SCAN+rVV10": 1.604, "rev-vdW-DF2": 1.616, "PBEsol": 1.615}, "force_constant_eV_per_Å2": 26.6}, {"assignment": "bend of OH on Si", "at": "O107", "share_percent": 69, "mixed_with": "Si–O stretch of OH on Si (16%)", "modes": 1, "harmonic_per_cm": {"r²SCAN+rVV10": 987, "rev-vdW-DF2": 974, "PBEsol": 988}}, {"assignment": "Si–O stretch of OH on Si", "at": "O100 O104", "share_percent": 71, "mixed_with": "motion of the slab's own bonds (16%)", "modes": 2, "harmonic_per_cm": {"r²SCAN+rVV10": 967, "rev-vdW-DF2": 938, "PBEsol": 953}, "range_per_cm": [959, 977], "by_field_per_cm": {"normal": 960, "in_plane": 971}, "harmonic_with_D_per_cm": 951, "bond_Å": {"r²SCAN+rVV10": 1.619, "rev-vdW-DF2": 1.633, "PBEsol": 1.627}, "force_constant_eV_per_Å2": 27.6}, {"assignment": "torsion of OH on Si", "at": "O100", "share_percent": 64, "mixed_with": "bend of OH on Hf (22%)", "modes": 1, "harmonic_per_cm": {"r²SCAN+rVV10": 923, "rev-vdW-DF2": 910, "PBEsol": 980}, "harmonic_with_D_per_cm": 676}, {"assignment": "Si–O stretch of OH on Si", "at": "O104 O107", "share_percent": 55, "mixed_with": "bend of OH on Si (24%); motion of the slab's own bonds (16%)", "modes": 2, "harmonic_per_cm": {"r²SCAN+rVV10": 912, "rev-vdW-DF2": 882, "PBEsol": 894}, "range_per_cm": [904, 912], "harmonic_with_D_per_cm": 899, "bond_Å": {"r²SCAN+rVV10": 1.626, "rev-vdW-DF2": 1.641, "PBEsol": 1.637}, "force_constant_eV_per_Å2": 26.8}, {"assignment": "Si–O stretch of OH on Hf and Si", "at": "O105", "modes": 1, "harmonic_per_cm": {"r²SCAN+rVV10": 892, "rev-vdW-DF2": 864, "PBEsol": 885}, "harmonic_with_D_per_cm": 894, "bond_Å": {"r²SCAN+rVV10": 1.65, "rev-vdW-DF2": 1.661, "PBEsol": 1.654}, "force_constant_eV_per_Å2": 22.1}, {"assignment": "Hf–O stretch of OH on Hf", "at": "O121", "share_percent": 79, "coupling_percent": 11, "modes": 1, "harmonic_per_cm": {"r²SCAN+rVV10": 707, "rev-vdW-DF2": 689, "PBEsol": 699}, "harmonic_with_D_per_cm": 687, "bond_Å": {"r²SCAN+rVV10": 1.909, "rev-vdW-DF2": 1.916, "PBEsol": 1.906}, "force_constant_eV_per_Å2": 25.6}, {"assignment": "bend of OH on Hf", "at": "O127", "share_percent": 55, "mixed_with": "torsion of OH on Si (15%)", "coupling_percent": 8, "modes": 1, "harmonic_per_cm": {"r²SCAN+rVV10": 649, "rev-vdW-DF2": 637, "PBEsol": 648}, "harmonic_with_D_per_cm": 481, "normal_intensity_km_per_mol": {"r²SCAN+rVV10": 2.0, "rev-vdW-DF2": 0.2, "PBEsol": 0.6}}, {"assignment": "Hf–O stretch of OH on Hf", "at": "O124", "share_percent": 63, "mixed_with": "bend of OH on Hf and Si (17%)", "coupling_percent": 4, "modes": 1, "harmonic_per_cm": {"r²SCAN+rVV10": 619, "rev-vdW-DF2": 607, "PBEsol": 606}, "harmonic_with_D_per_cm": 605, "bond_Å": {"r²SCAN+rVV10": 1.981, "rev-vdW-DF2": 1.991, "PBEsol": 1.989}, "force_constant_eV_per_Å2": 18.6}, {"assignment": "bend of OH on Hf and Si", "at": "O105", "share_percent": 60, "mixed_with": "Hf–O stretch of OH on Hf (27%)", "coupling_percent": 6, "modes": 1, "harmonic_per_cm": {"r²SCAN+rVV10": 603, "rev-vdW-DF2": 591}, "harmonic_with_D_per_cm": 453}, {"assignment": "Hf–O stretch of OH on Hf", "at": "O127", "share_percent": 56, "coupling_percent": 12, "modes": 1, "harmonic_per_cm": {"r²SCAN+rVV10": 574, "rev-vdW-DF2": 562, "PBEsol": 569}, "bond_Å": {"r²SCAN+rVV10": 2.001, "rev-vdW-DF2": 2.013, "PBEsol": 2.007}, "force_constant_eV_per_Å2": 16.8}, {"assignment": "bend of OH on Hf", "at": "O124", "modes": 1, "harmonic_per_cm": {"r²SCAN+rVV10": 541, "rev-vdW-DF2": 535, "PBEsol": 538}, "harmonic_with_D_per_cm": 420}], "strongest_left_out_for_their_coupling": ["torsion of OH on Si", "skeletal bend at Hf on five O", "torsion of OH on Hf", "skeletal bend at Si on four O"], "agreement": "rev-vdW-DF2's wavenumbers lie a mean 2.7% below r²SCAN+rVV10's, and it agrees on the order of 46 of 46 pairs of bands 20 to 200 cm⁻¹ apart. PBEsol's wavenumbers lie a mean 2.0% below r²SCAN+rVV10's, and it agrees on the order of 41 of 42 pairs of bands 20 to 200 cm⁻¹ apart."}, "difference_spectrum": {"about": "r²SCAN+rVV10's harmonic spectrum of the moving groups alone, after the step less before, for a field along the normal, with Gaussian lines 20 cm⁻¹ wide at half height. A band that only shifts makes a loss beside a gain, though one of the two can be too low or too weak to be listed. Gases aren't included. Nor are any groups that were held, whose intensities can change by as much or more, as an adsorbate screens or turns them.", "peaks": [{"per_cm": 3940, "mostly": "O–H stretch of OH on Hf"}, {"per_cm": 3868, "mostly": "O–H stretch of OH on Hf"}, {"per_cm": 3814, "mostly": "O–H stretch of OH on Hf"}, {"per_cm": 3777, "mostly": "O–H stretch of OH on Si"}, {"per_cm": 3707, "mostly": "O–H stretch of weakly hydrogen-bonded OH on Hf"}, {"per_cm": 3668, "mostly": "O–H stretch of hydrogen-bonded OH on Hf"}, {"per_cm": 3444, "mostly": "O–H stretch of hydrogen-bonded OH on Hf and Si"}, {"per_cm": 3378, "mostly": "O–H stretch of hydrogen-bonded OH on Si"}, {"per_cm": 3142, "mostly": "O–H stretch of hydrogen-bonded OH on Si"}, {"per_cm": 1463, "loss": 1.0, "mostly": "bend of CH on two C and Hf"}, {"per_cm": 1113, "mostly": "bend of OH on Hf and Si"}], "held_groups": "By PBEsol's forces in fields of ±0.1 V/Å, and with each bond as a local mode, the held bonds' stretches' summed normal intensity goes from 16 to 19 km/mol for 3 O–H."}, "run_times": ["r²SCAN+rVV10 relaxation in VASP, after a rough warm-up in PBEsol, 2 runs (118 to 126 atoms): 1,698 to 1,718 s each on 32 vCPUs (AMD EPYC).", "r²SCAN+rVV10 force constants and dipole derivatives by finite differences in VASP, after a rough warm-up in PBEsol, 20 runs (118 to 126 atoms): 1,505 to 6,475 s each on 32 vCPUs (AMD EPYC, Intel Xeon).", "rev-vdW-DF2 relaxation in VASP, after a rough warm-up in PBEsol, 2 runs (118 to 126 atoms): 1,261 to 2,234 s each on 16 vCPUs (AMD EPYC).", "rev-vdW-DF2 force constants and dipole derivatives by finite differences in VASP, after a rough warm-up in PBEsol, 15 runs (118 to 126 atoms): 1,054 to 10,588 s each on 16 vCPUs (AMD EPYC).", "PBEsol relaxation in VASP, after a rough warm-up in PBEsol, 2 runs (118 to 126 atoms): 1,319 to 2,477 s each on 16 vCPUs (AMD EPYC, Intel Xeon).", "PBEsol force constants and dipole derivatives by finite differences in VASP, after a rough warm-up in PBEsol, 15 runs (118 to 126 atoms): 576 to 5,686 s each on 16 vCPUs (AMD EPYC, Intel Xeon).", "PBEsol Born charges by perturbation theory in VASP, after a rough warm-up in PBEsol, 2 runs (118 to 126 atoms): 2,953 to 25,943 s each on 16 vCPUs (AMD EPYC).", "PBEsol forces in two fields along the normal in VASP, after a rough warm-up in PBEsol, 2 runs (118 to 126 atoms): 416 to 569 s each on 16 vCPUs (AMD EPYC)."]}